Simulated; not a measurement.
{"formula": "SrPd4Ga2Al", "space_group": "R-3m", "property": "plasma frequency and Fermi velocity", "method": {"name": "r²SCAN", "program": "The DFT code and BoltzTraP2 26.3.1", "known_error": "In our tests on 28 metals, its plasma frequencies missed the measured ones by 13% in the median and were mostly too high, most of all in the magnets Fe and FeSn, at 1.7 and 2.6 times the measured."}, "notes": ["BoltzTraP2 interpolated the bands from 1008 irreducible k-points. The sums over the Fermi surface are at 300 K, without spin–orbit coupling. The plasma frequency is Drude's, unscreened. All electrons are taken to have one mean free path λ, which isn't calculated. Correlations that make electrons heavier are left out."], "values": {"plasma_frequency_eV": 5.65, "rms_fermi_velocity_1e5_m_per_s": 6.98, "resistivity_times_mean_free_path_1e-16_ohm_m2": 11.8, "lowest_plasma_frequency_eV": 3.82, "highest_plasma_frequency_eV": 6.37, "resistivity_times_mean_free_path_along_best_axis_1e-16_ohm_m2": 9.16, "resistivity_times_mean_free_path_along_worst_axis_1e-16_ohm_m2": 27.1}, "structure": {"cell": {"a": 4.309, "c": 26.98}, "sites": [["Sr", "3a", 0, 0, 0], ["Pd", "6c", 0, 0, 0.1369], ["Pd", "6c", 0, 0, 0.4103], ["Ga", "6c", 0, 0, 0.2387], ["Al", "3b", 0, 0, 0.5]], "relaxed_in": "r²SCAN", "starting_structure": "a calculated one from the Alexandria database"}, "ground_state": {"method": "r²SCAN", "program": "dft", "energy_above_hull_meV_per_atom": 113, "magnetic_order": "none"}, "notes_on_the_results": {"notes": ["The plasma frequency is 6.37 eV in the ab plane and 3.82 along c, with a root mean square of 5.65. On their own k-mesh, these sums have 0.45 states per eV and atom at the Fermi level.", "The resistivity times λ is 9.16 × 10⁻¹⁶ Ω m² in the ab plane and 27.1 along c, with a harmonic mean of 11.8."]}, "run_times": {"this_property": ["r²SCAN single point with band energies, 2 runs (8 atoms, 392 k-points): 27 s (bands at 66 k-points) and 40 s (bands at 144 k-points) on 4 vCPUs (Intel Xeon).", "r²SCAN single point with band energies, 5 runs (8 atoms, 392 k-points): from 11 s (bands at 1,008 k-points) to 47 s (bands at 320 k-points) on 16 vCPUs, summing to 2.3 min.", "BoltzTraP2, band interpolation and Boltzmann transport, 4 runs (8 atoms, 5 bands): from 11 s (66 irreducible k-points) to 15 s (1,008 irreducible k-points) on 4 vCPUs (AMD EPYC), summing to 50 s.", "Together these used 44 vCPU-minutes."]}}